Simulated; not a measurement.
{"material": "amorphous Er₂Ti₂O₇ on 4H-SiC", "family": "amorphous insulators on GaN and silicon carbide", "design": {"channel": "4H-SiC", "host": "Ti", "guest": "Er", "share": 0.5, "nitrogen": 0}, "what": "one periodic stack of amorphous Er₂Ti₂O₇ and 4H-SiC(0001), with two interfaces", "formula": "Er18Ti18C120H24O75Si120", "method": "Quenched from the melt with the learned potential PET-MAD, and partly relaxed in r²SCAN (our DFT code) with the channel's inner planes held. The barriers use this stack's line-up, HSE06 edges for the channel, and dielectric-dependent PBE0 edges for the vibrating glass. The channel is two mirrored halves, whose backs are capped with hydrogen and face each other across a gap.", "check_against_measurements": {"summary": "Barriers for holes were compared with 18 photoemission values from three groups, mostly of simple oxides on GaN. A change of insulator within one group's values was 0.63 eV off, against 1.03 eV for predicting no change, but among the metal oxides alone it was hardly better than predicting no change. Barriers for electrons failed the same check (1.6 eV off, no better than no change), and oxynitrides, the interface's own dipole and the other properties are unchecked.", "properties": {"barrier for holes": {"bar": "missed, with an error in a change of 0.63 eV, where 0.5 was allowed and predicting no change gives 1.03", "least_change_taken_as_resolved": "0.65 eV"}}, "failed": {"barrier for electrons": "an error in a change of 1.63 eV, against a bar of 0.50 and 1.60 for predicting no change"}}, "known_limit": "Against 12 measured cases on GaN and SiC, ten of this method's conduction edges were within about 0.8 eV, as often high as low. MgO's was about 3 eV too low, and that of an oxide of Al and Ti 1.5 eV too high. So a change in the barrier for electrons between insulators was no better than predicting none. Where our DFT code holds a lanthanide's 4f shell in the core, it uses pslibrary's PAW files with an added f projector. That projector was set by agreement with VASP, so a repeat in VASP isn't wholly independent.", "caveats": ["The learned potential treated Er as Y. DFT has Er with its 4f shell in the core, so the edges leave out any 4f levels.", "By our own rule, a cell is partly crystallised if its cations' strongest Bragg peak is over half a perfect crystal's. Glassy ones have 0.15 to 0.4 of it, and some lie between.", "The hybrid's gaps of these glasses can miss those of real films by about 2 eV either way. Silica's is 9.9 eV against a measured 8.9 (Afanas'ev and Stesmans, 2000), and MgO's barriers on GaN are 2.3 eV for holes and 0.1 for electrons, against a measured 1.2 and 2.8 (Supardan and colleagues, 2019)."], "quench_ps": 13.8, "partly_crystallised": false, "strongest_bragg_peak_of_the_cations": 0.271, "barriers_ev": {"electrons": 0.01, "holes": 2.217}, "r2scan_gap_at_one_k_point_ev": 1.588, "largest_force_left_ev_angstrom": 0.028, "structure_from_learned_potential": {"lattice_angstrom": [[9.228, 5.328, 0.0], [-9.228, 5.328, 0.0], [0.0, 0.0, 44.418]], "sites_fractional": [["Si", 0.0034, 0.5023, 0.6152], ["Si", 0.1692, 0.839, 0.6184], ["Si", 0.0025, 0.0023, 0.6176], ["Si", 0.1683, 0.3353, 0.616], ["Si", 0.3322, 0.6679, 0.6177], ["Si", 0.3365, 0.1674, 0.6191], ["Si", 0.5028, 0.5037, 0.6169], ["Si", 0.6691, 0.8363, 0.6157], ["Si", 0.5029, 0.0046, 0.6186], ["Si", 0.6736, 0.3404, 0.6174], ["Si", 0.8332, 0.6721, 0.6154], ["Si", 0.8376, 0.1669, 0.6172], ["C", 0.169, 0.6716, 0.603], ["C", 0.3364, 0.0027, 0.6034], ["C", 0.1703, 0.1686, 0.6035], ["C", 0.3353, 0.5031, 0.6031], ["C", 0.4999, 0.8358, 0.6039], ["C", 0.5023, 0.3354, 0.604], ["C", 0.6663, 0.6688, 0.6014], ["C", 0.8364, 0.0012, 0.6024], ["C", 0.6702, 0.1698, 0.6039], ["C", 0.8372, 0.5052, 0.6024], ["C", 0.003, 0.8371, 0.603], ["C", 0.0015, 0.3344, 0.602], ["Si", 0.1673, 0.6681, 0.5604], ["Si", 0.3339, 0.0005, 0.5609], ["Si", 0.1674, 0.1667, 0.5607], ["Si", 0.3338, 0.5007, 0.5604], ["Si", 0.4994, 0.8338, 0.5608], ["Si", 0.4999, 0.3332, 0.561], ["Si", 0.6663, 0.6668, 0.5597], ["Si", 0.8341, 0.0002, 0.5602], ["Si", 0.6669, 0.167, 0.5609], ["Si", 0.8338, 0.5007, 0.5601], ["Si", 0.0008, 0.8343, 0.5605], ["Si", 0.9999, 0.3331, 0.56], ["C", 0.1667, 0.5, 0.5462], ["C", 0.3333, 0.8333, 0.5462], ["C", 0.1667, 1.0, 0.5462], ["C", 0.3333, 0.3333, 0.5462], ["C", 0.5, 0.6667, 0.5462], ["C", 0.5, 0.1667, 0.5462], ["C", 0.6667, 0.5, 0.5462], ["C", 0.8333, 0.8333, 0.5462], ["C", 0.6667, 1.0, 0.5462], ["C", 0.8333, 0.3333, 0.5462], ["C", 0.0, 0.6667, 0.5462], ["C", 0.0, 0.1667, 0.5462], ["Si", 0.1667, 0.5, 0.5036], ["Si", 0.3333, 0.8333, 0.5036], ["Si", 0.1667, 1.0, 0.5036], ["Si", 0.3333, 0.3333, 0.5036], ["Si", 0.5, 0.6667, 0.5036], ["Si", 0.5, 0.1667, 0.5036], ["Si", 0.6667, 0.5, 0.5036], ["Si", 0.8333, 0.8333, 0.5036], ["Si", 0.6667, 1.0, 0.5036], ["Si", 0.8333, 0.3333, 0.5036], ["Si", 0.0, 0.6667, 0.5036], ["Si", 0.0, 0.1667, 0.5036], ["C", 0.1667, 0.6667, 0.4894], ["C", 0.3333, 0.0, 0.4894], ["C", 0.1667, 0.1667, 0.4894], ["C", 0.3333, 0.5, 0.4894], ["C", 0.5, 0.8333, 0.4894], ["C", 0.5, 0.3333, 0.4894], ["C", 0.6667, 0.6667, 0.4894], ["C", 0.8333, 0.0, 0.4894], ["C", 0.6667, 0.1667, 0.4894], ["C", 0.8333, 0.5, 0.4894], ["C", 0.0, 0.8333, 0.4894], ["C", 0.0, 0.3333, 0.4894], ["Si", 0.1667, 0.6667, 0.4469], ["Si", 0.3333, 0.0, 0.4469], ["Si", 0.1667, 0.1667, 0.4469], ["Si", 0.3333, 0.5, 0.4469], ["Si", 0.5, 0.8333, 0.4469], ["Si", 0.5, 0.3333, 0.4469], ["Si", 0.6667, 0.6667, 0.4469], ["Si", 0.8333, 0.0, 0.4469], ["Si", 0.6667, 0.1667, 0.4469], ["Si", 0.8333, 0.5, 0.4469], ["Si", 0.0, 0.8333, 0.4469], ["Si", 0.0, 0.3333, 0.4469], ["C", 1.0, 0.5, 0.4329], ["C", 0.1667, 0.8333, 0.4329], ["C", 0.0, 0.0, 0.4329], ["C", 0.1667, 0.3333, 0.4329], ["C", 0.3333, 0.6667, 0.4329], ["C", 0.3333, 0.1667, 0.4329], ["C", 0.5, 0.5, 0.4329], ["C", 0.6667, 0.8333, 0.4329], ["C", 0.5, 1.0, 0.4329], ["C", 0.6667, 0.3333, 0.4329], ["C", 0.8333, 0.6667, 0.4329], ["C", 0.8333, 0.1667, 0.4329], ["Si", 1.0, 0.5, 0.3902], ["Si", 0.1667, 0.8333, 0.3902], ["Si", 0.0, 0.0, 0.3902], ["Si", 0.1667, 0.3333, 0.3902], ["Si", 0.3333, 0.6667, 0.3902], ["Si", 0.3333, 0.1667, 0.3902], ["Si", 0.5, 0.5, 0.3902], ["Si", 0.6667, 0.8333, 0.3902], ["Si", 0.5, 1.0, 0.3902], ["Si", 0.6667, 0.3333, 0.3902], ["Si", 0.8333, 0.6667, 0.3902], ["Si", 0.8333, 0.1667, 0.3902], ["C", 0.1667, 0.6667, 0.376], ["C", 0.3333, 0.0, 0.376], ["C", 0.1667, 0.1667, 0.376], ["C", 0.3333, 0.5, 0.376], ["C", 0.5, 0.8333, 0.376], ["C", 0.5, 0.3333, 0.376], ["C", 0.6667, 0.6667, 0.376], ["C", 0.8333, 0.0, 0.376], ["C", 0.6667, 0.1667, 0.376], ["C", 0.8333, 0.5, 0.376], ["C", 0.0, 0.8333, 0.376], ["C", 0.0, 0.3333, 0.376], ["H", 0.1667, 0.6667, 0.3519], ["H", 0.3333, 0.0, 0.3519], ["H", 0.1667, 0.1667, 0.3519], ["H", 0.3333, 0.5, 0.3519], ["H", 0.5, 0.8333, 0.3519], ["H", 0.5, 0.3333, 0.3519], ["H", 0.6667, 0.6667, 0.3519], ["H", 0.8333, 0.0, 0.3519], ["H", 0.6667, 0.1667, 0.3519], ["H", 0.8333, 0.5, 0.3519], ["H", 0.0, 0.8333, 0.3519], ["H", 0.0, 0.3333, 0.3519], ["Si", 0.002, 0.5018, 0.0003], ["Si", 0.1657, 0.832, 0.9993], ["Si", 0.9955, 0.9931, 0.9992], ["Si", 0.1662, 0.3326, 0.0013], ["Si", 0.3323, 0.6662, 0.0014], ["Si", 0.3329, 0.1654, 0.9969], ["Si", 0.4968, 0.501, 0.999], ["Si", 0.6638, 0.8329, 0.9997], ["Si", 0.4991, 0.0008, 0.9999], ["Si", 0.6667, 0.3333, 0.9983], ["Si", 0.8303, 0.6663, 0.0003], ["Si", 0.8358, 0.1672, 0.9994], ["C", 0.1668, 0.6673, 0.0146], ["C", 0.3323, 0.0012, 0.0134], ["C", 0.1648, 0.1631, 0.0123], ["C", 0.3318, 0.499, 0.0148], ["C", 0.499, 0.8335, 0.0141], ["C", 0.4978, 0.3331, 0.0125], ["C", 0.6632, 0.6661, 0.014], ["C", 0.832, 0.998, 0.0137], ["C", 0.6678, 0.1673, 0.0135], ["C", 0.8335, 0.5, 0.0131], ["C", 0.9988, 0.8312, 0.0141], ["C", 0.0004, 0.334, 0.0144], ["Si", 0.1667, 0.667, 0.0569], ["Si", 0.3333, 0.0009, 0.0561], ["Si", 0.1666, 0.1656, 0.056], ["Si", 0.3333, 0.4998, 0.057], ["Si", 0.5001, 0.8336, 0.0567], ["Si", 0.4993, 0.3329, 0.0557], ["Si", 0.6659, 0.6665, 0.0565], ["Si", 0.8329, 0.9993, 0.0564], ["Si", 0.6668, 0.167, 0.0562], ["Si", 0.8332, 0.4998, 0.0562], ["Si", 0.9998, 0.8331, 0.0565], ["Si", 0.9999, 0.3334, 0.0568], ["C", 0.1667, 0.5, 0.0707], ["C", 0.3333, 0.8333, 0.0707], ["C", 0.1667, 1.0, 0.0707], ["C", 0.3333, 0.3333, 0.0707], ["C", 0.5, 0.6667, 0.0707], ["C", 0.5, 0.1667, 0.0707], ["C", 0.6667, 0.5, 0.0707], ["C", 0.8333, 0.8333, 0.0707], ["C", 0.6667, 1.0, 0.0707], ["C", 0.8333, 0.3333, 0.0707], ["C", 0.0, 0.6667, 0.0707], ["C", 0.0, 0.1667, 0.0707], ["Si", 0.1667, 0.5, 0.1134], ["Si", 0.3333, 0.8333, 0.1134], ["Si", 0.1667, 1.0, 0.1134], ["Si", 0.3333, 0.3333, 0.1134], ["Si", 0.5, 0.6667, 0.1134], ["Si", 0.5, 0.1667, 0.1134], ["Si", 0.6667, 0.5, 0.1134], ["Si", 0.8333, 0.8333, 0.1134], ["Si", 0.6667, 1.0, 0.1134], ["Si", 0.8333, 0.3333, 0.1134], ["Si", 0.0, 0.6667, 0.1134], ["Si", 0.0, 0.1667, 0.1134], ["C", 0.1667, 0.6667, 0.1276], ["C", 0.3333, 0.0, 0.1276], ["C", 0.1667, 0.1667, 0.1276], ["C", 0.3333, 0.5, 0.1276], ["C", 0.5, 0.8333, 0.1276], ["C", 0.5, 0.3333, 0.1276], ["C", 0.6667, 0.6667, 0.1276], ["C", 0.8333, 0.0, 0.1276], ["C", 0.6667, 0.1667, 0.1276], ["C", 0.8333, 0.5, 0.1276], ["C", 0.0, 0.8333, 0.1276], ["C", 0.0, 0.3333, 0.1276], ["Si", 0.1667, 0.6667, 0.1701], ["Si", 0.3333, 0.0, 0.1701], ["Si", 0.1667, 0.1667, 0.1701], ["Si", 0.3333, 0.5, 0.1701], ["Si", 0.5, 0.8333, 0.1701], ["Si", 0.5, 0.3333, 0.1701], ["Si", 0.6667, 0.6667, 0.1701], ["Si", 0.8333, 0.0, 0.1701], ["Si", 0.6667, 0.1667, 0.1701], ["Si", 0.8333, 0.5, 0.1701], ["Si", 0.0, 0.8333, 0.1701], ["Si", 0.0, 0.3333, 0.1701], ["C", 1.0, 0.5, 0.1841], ["C", 0.1667, 0.8333, 0.1841], ["C", 0.0, 0.0, 0.1841], ["C", 0.1667, 0.3333, 0.1841], ["C", 0.3333, 0.6667, 0.1841], ["C", 0.3333, 0.1667, 0.1841], ["C", 0.5, 0.5, 0.1841], ["C", 0.6667, 0.8333, 0.1841], ["C", 0.5, 1.0, 0.1841], ["C", 0.6667, 0.3333, 0.1841], ["C", 0.8333, 0.6667, 0.1841], ["C", 0.8333, 0.1667, 0.1841], ["Si", 1.0, 0.5, 0.2267], ["Si", 0.1667, 0.8333, 0.2267], ["Si", 0.0, 0.0, 0.2267], ["Si", 0.1667, 0.3333, 0.2267], ["Si", 0.3333, 0.6667, 0.2267], ["Si", 0.3333, 0.1667, 0.2267], ["Si", 0.5, 0.5, 0.2267], ["Si", 0.6667, 0.8333, 0.2267], ["Si", 0.5, 1.0, 0.2267], ["Si", 0.6667, 0.3333, 0.2267], ["Si", 0.8333, 0.6667, 0.2267], ["Si", 0.8333, 0.1667, 0.2267], ["C", 0.1667, 0.6667, 0.2409], ["C", 0.3333, 0.0, 0.2409], ["C", 0.1667, 0.1667, 0.2409], ["C", 0.3333, 0.5, 0.2409], ["C", 0.5, 0.8333, 0.2409], ["C", 0.5, 0.3333, 0.2409], ["C", 0.6667, 0.6667, 0.2409], ["C", 0.8333, 0.0, 0.2409], ["C", 0.6667, 0.1667, 0.2409], ["C", 0.8333, 0.5, 0.2409], ["C", 0.0, 0.8333, 0.2409], ["C", 0.0, 0.3333, 0.2409], ["H", 0.1667, 0.6667, 0.265], ["H", 0.3333, 0.0, 0.265], ["H", 0.1667, 0.1667, 0.265], ["H", 0.3333, 0.5, 0.265], ["H", 0.5, 0.8333, 0.265], ["H", 0.5, 0.3333, 0.265], ["H", 0.6667, 0.6667, 0.265], ["H", 0.8333, 0.0, 0.265], ["H", 0.6667, 0.1667, 0.265], ["H", 0.8333, 0.5, 0.265], ["H", 0.0, 0.8333, 0.265], ["H", 0.0, 0.3333, 0.265], ["Er", 0.4471, 0.5846, 0.7438], ["O", 0.0115, 0.0091, 0.6547], ["O", 0.7032, 0.4186, 0.7782], ["O", 0.1698, 0.8527, 0.6553], ["O", 0.0768, 0.3826, 0.8216], ["Er", 0.8793, 0.5535, 0.6835], ["Ti", 0.101, 0.9473, 0.7974], ["O", 0.025, 0.5078, 0.9633], ["O", 0.9086, 0.8287, 0.8555], ["O", 0.9306, 0.7726, 0.9078], ["O", 0.698, 0.9066, 0.761], ["O", 0.4862, 0.4001, 0.733], ["Ti", 0.154, 0.4814, 0.9419], ["O", 0.3106, 0.5711, 0.9108], ["O", 0.9055, 0.6445, 0.753], ["O", 0.3116, 0.594, 0.8433], ["Ti", 0.0897, 0.4122, 0.7394], ["O", 0.071, 0.1734, 0.8682], ["O", 0.664, 0.4144, 0.8871], ["O", 0.0673, 0.5693, 0.7096], ["O", 0.749, 0.6449, 0.707], ["O", 0.0857, 0.5413, 0.7658], ["O", 0.69, 0.3561, 0.6539], ["O", 0.4968, 0.8435, 0.914], ["O", 0.3745, 0.149, 0.7803], ["Er", 0.5437, 0.198, 0.6876], ["O", 0.724, 0.3808, 0.7142], ["O", 0.6265, 0.783, 0.8555], ["O", 0.169, 0.3385, 0.9633], ["O", 0.4198, 0.6295, 0.7898], ["O", 0.6681, 0.6453, 0.7633], ["Er", 0.679, 0.056, 0.9312], ["Ti", 0.1078, 0.7089, 0.7409], ["Ti", 0.8208, 0.6173, 0.7958], ["O", 0.659, 0.569, 0.8226], ["Er", 0.8938, 0.3728, 0.7962], ["O", 0.6584, 0.1283, 0.7797], ["Ti", 0.6047, 0.2312, 0.8736], ["O", 0.636, 0.6692, 0.9158], ["O", 0.6928, 0.2728, 0.8312], ["Er", 0.523, 0.359, 0.9318], ["O", 0.5065, 0.009, 0.6558], ["Er", 0.4379, 0.8352, 0.6911], ["O", 0.0634, 0.8317, 0.7121], ["O", 0.3315, 0.1647, 0.9589], ["Er", 0.0763, 0.1537, 0.9273], ["O", 0.8211, 0.6788, 0.9637], ["O", 0.3136, 0.3396, 0.8294], ["Er", 0.2685, 0.2036, 0.7431], ["Er", 0.8715, 0.8454, 0.7416], ["Er", 0.4174, 0.9755, 0.767], ["O", 0.4977, 0.9979, 0.9631], ["Er", 0.716, 0.6379, 0.8713], ["O", 0.0438, 0.3485, 0.9132], ["Ti", 0.1754, 0.9922, 0.6853], ["O", 0.2271, 0.3847, 0.7629], ["O", 0.5845, 0.0445, 0.721], ["O", 0.8477, 0.167, 0.9631], ["O", 0.3116, 0.7926, 0.7339], ["Er", 0.1782, 0.4144, 0.873], ["O", 0.125, 0.1229, 0.7029], ["Ti", 0.6476, 0.677, 0.6755], ["Ti", 0.6836, 0.4895, 0.7401], ["Ti", 0.0826, 0.8692, 0.876], ["O", 0.4383, 0.1917, 0.8544], ["Ti", 0.2553, 0.1862, 0.8638], ["O", 0.8519, 0.1547, 0.6534], ["O", 0.331, 0.6532, 0.9641], ["O", 0.012, 0.502, 0.6521], ["O", 0.6586, 0.0718, 0.868], ["O", 0.3399, 0.1565, 0.656], ["Ti", 0.9652, 0.1312, 0.6831], ["O", 0.5504, 0.7232, 0.7039], ["O", 0.181, 0.0359, 0.8989], ["O", 0.2205, 0.8167, 0.8827], ["O", 0.1688, 0.8307, 0.9631], ["O", 0.9834, 0.9766, 0.9618], ["O", 0.8979, 0.8227, 0.7951], ["O", 0.5298, 0.1475, 0.9106], ["Ti", 0.484, 0.6864, 0.934], ["O", 0.8463, 0.9895, 0.9134], ["Ti", 0.7433, 0.0764, 0.7445], ["O", 0.0749, 0.0444, 0.7676], ["Er", 0.3172, 0.9594, 0.9303], ["O", 0.1647, 0.3435, 0.6529], ["O", 0.6644, 0.337, 0.9619], ["Ti", 0.1543, 0.4794, 0.6777], ["O", 0.6558, 0.831, 0.9618], ["O", 0.315, 0.6572, 0.6551], ["O", 0.7873, 0.0297, 0.8178], ["O", 0.919, 0.2577, 0.7546], ["O", 0.3332, 0.0666, 0.7119], ["Er", 0.5159, 0.3223, 0.8115], ["Er", 0.4262, 0.8027, 0.865], ["O", 0.1726, 0.8482, 0.777], ["Ti", 0.2649, 0.4688, 0.8093], ["O", 0.0119, 0.3122, 0.6997], ["Er", 0.6439, 0.7742, 0.805], ["O", 0.4754, 0.9143, 0.8171], ["O", 0.5148, 0.5202, 0.6541], ["O", 0.9334, 0.5787, 0.8166], ["O", 0.32, 0.3181, 0.8947], ["O", 0.6697, 0.832, 0.6525], ["O", 0.267, 0.5094, 0.7103], ["Er", 0.8411, 0.9957, 0.8636], ["O", 0.1662, 0.9999, 0.8384], ["Ti", 0.8288, 0.8076, 0.936], ["Ti", 0.6497, 0.0764, 0.8219], ["O", 0.8185, 0.6764, 0.6519], ["O", 0.8421, 0.0206, 0.7126], ["O", 0.4878, 0.5088, 0.9619]]}, "structure_after_r2scan": {"lattice_angstrom": [[9.228, 5.328, 0.0], [-9.228, 5.328, 0.0], [0.0, 0.0, 44.418]], "sites_fractional": [["Si", 0.0016, 0.5005, 0.6155], ["Si", 0.1674, 0.838, 0.6186], ["Si", 0.0011, 0.0002, 0.6181], ["Si", 0.1668, 0.3343, 0.6167], ["Si", 0.3302, 0.6658, 0.6178], ["Si", 0.3357, 0.1655, 0.6194], ["Si", 0.5016, 0.5018, 0.6172], ["Si", 0.6669, 0.8337, 0.6163], ["Si", 0.5007, 0.0008, 0.6185], ["Si", 0.6709, 0.3362, 0.6173], ["Si", 0.8319, 0.6694, 0.6159], ["Si", 0.836, 0.1651, 0.6174], ["C", 0.1674, 0.6702, 0.6034], ["C", 0.3351, 0.001, 0.6036], ["C", 0.1691, 0.1674, 0.6044], ["C", 0.3341, 0.5011, 0.6035], ["C", 0.4986, 0.8332, 0.604], ["C", 0.5009, 0.3337, 0.6043], ["C", 0.6655, 0.6673, 0.6019], ["C", 0.8347, 0.9991, 0.603], ["C", 0.6684, 0.1669, 0.604], ["C", 0.8351, 0.5025, 0.6027], ["C", 0.0009, 0.835, 0.6034], ["C", 0.0002, 0.3329, 0.6024], ["Si", 0.1671, 0.668, 0.5606], ["Si", 0.3336, 0.0001, 0.5609], ["Si", 0.1673, 0.1666, 0.561], ["Si", 0.3336, 0.5003, 0.5606], ["Si", 0.4992, 0.8332, 0.5608], ["Si", 0.4996, 0.3329, 0.561], ["Si", 0.6662, 0.6666, 0.5599], ["Si", 0.8338, 0.9996, 0.5604], ["Si", 0.6668, 0.1664, 0.5609], ["Si", 0.8336, 0.5004, 0.5602], ["Si", 0.0004, 0.8339, 0.5606], ["Si", 0.9997, 0.3328, 0.5601], ["C", 0.1667, 0.5, 0.5462], ["C", 0.3333, 0.8333, 0.5462], ["C", 0.1667, 1.0, 0.5462], ["C", 0.3333, 0.3333, 0.5462], ["C", 0.5, 0.6667, 0.5462], ["C", 0.5, 0.1667, 0.5462], ["C", 0.6667, 0.5, 0.5462], ["C", 0.8333, 0.8333, 0.5462], ["C", 0.6667, 1.0, 0.5462], ["C", 0.8333, 0.3333, 0.5462], ["C", 0.0, 0.6667, 0.5462], ["C", 0.0, 0.1667, 0.5462], ["Si", 0.1667, 0.5, 0.5036], ["Si", 0.3333, 0.8333, 0.5036], ["Si", 0.1667, 1.0, 0.5036], ["Si", 0.3333, 0.3333, 0.5036], ["Si", 0.5, 0.6667, 0.5036], ["Si", 0.5, 0.1667, 0.5036], ["Si", 0.6667, 0.5, 0.5036], ["Si", 0.8333, 0.8333, 0.5036], ["Si", 0.6667, 1.0, 0.5036], ["Si", 0.8333, 0.3333, 0.5036], ["Si", 0.0, 0.6667, 0.5036], ["Si", 0.0, 0.1667, 0.5036], ["C", 0.1667, 0.6667, 0.4894], ["C", 0.3333, 0.0, 0.4894], ["C", 0.1667, 0.1667, 0.4894], ["C", 0.3333, 0.5, 0.4894], ["C", 0.5, 0.8333, 0.4894], ["C", 0.5, 0.3333, 0.4894], ["C", 0.6667, 0.6667, 0.4894], ["C", 0.8333, 0.0, 0.4894], ["C", 0.6667, 0.1667, 0.4894], ["C", 0.8333, 0.5, 0.4894], ["C", 0.0, 0.8333, 0.4894], ["C", 0.0, 0.3333, 0.4894], ["Si", 0.1667, 0.6667, 0.4469], ["Si", 0.3333, 0.0, 0.4469], ["Si", 0.1667, 0.1667, 0.4469], ["Si", 0.3333, 0.5, 0.4469], ["Si", 0.5, 0.8333, 0.4469], ["Si", 0.5, 0.3333, 0.4469], ["Si", 0.6667, 0.6667, 0.4469], ["Si", 0.8333, 0.0, 0.4469], ["Si", 0.6667, 0.1667, 0.4469], ["Si", 0.8333, 0.5, 0.4469], ["Si", 0.0, 0.8333, 0.4469], ["Si", 0.0, 0.3333, 0.4469], ["C", 1.0, 0.5, 0.4329], ["C", 0.1667, 0.8333, 0.4329], ["C", 0.0, 0.0, 0.4329], ["C", 0.1667, 0.3333, 0.4329], ["C", 0.3333, 0.6667, 0.4329], ["C", 0.3333, 0.1667, 0.4329], ["C", 0.5, 0.5, 0.4329], ["C", 0.6667, 0.8333, 0.4329], ["C", 0.5, 1.0, 0.4329], ["C", 0.6667, 0.3333, 0.4329], ["C", 0.8333, 0.6667, 0.4329], ["C", 0.8333, 0.1667, 0.4329], ["Si", 1.0, 0.5, 0.3902], ["Si", 0.1667, 0.8333, 0.3902], ["Si", 0.0, 0.0, 0.3902], ["Si", 0.1667, 0.3333, 0.3902], ["Si", 0.3333, 0.6667, 0.3902], ["Si", 0.3333, 0.1667, 0.3902], ["Si", 0.5, 0.5, 0.3902], ["Si", 0.6667, 0.8333, 0.3902], ["Si", 0.5, 1.0, 0.3902], ["Si", 0.6667, 0.3333, 0.3902], ["Si", 0.8333, 0.6667, 0.3902], ["Si", 0.8333, 0.1667, 0.3902], ["C", 0.1667, 0.6667, 0.376], ["C", 0.3333, 0.0, 0.376], ["C", 0.1667, 0.1667, 0.376], ["C", 0.3333, 0.5, 0.376], ["C", 0.5, 0.8333, 0.376], ["C", 0.5, 0.3333, 0.376], ["C", 0.6667, 0.6667, 0.376], ["C", 0.8333, 0.0, 0.376], ["C", 0.6667, 0.1667, 0.376], ["C", 0.8333, 0.5, 0.376], ["C", 0.0, 0.8333, 0.376], ["C", 0.0, 0.3333, 0.376], ["H", 0.1667, 0.6667, 0.3519], ["H", 0.3333, 0.0, 0.3519], ["H", 0.1667, 0.1667, 0.3519], ["H", 0.3333, 0.5, 0.3519], ["H", 0.5, 0.8333, 0.3519], ["H", 0.5, 0.3333, 0.3519], ["H", 0.6667, 0.6667, 0.3519], ["H", 0.8333, 0.0, 0.3519], ["H", 0.6667, 0.1667, 0.3519], ["H", 0.8333, 0.5, 0.3519], ["H", 0.0, 0.8333, 0.3519], ["H", 0.0, 0.3333, 0.3519], ["Si", 0.0019, 0.5007, 0.0003], ["Si", 0.1662, 0.8319, 0.9993], ["Si", 0.9954, 0.9933, 0.9991], ["Si", 0.1653, 0.3315, 0.0011], ["Si", 0.3319, 0.6648, 0.0014], ["Si", 0.3336, 0.1652, 0.9971], ["Si", 0.4968, 0.4997, 0.9991], ["Si", 0.6639, 0.8315, 0.9999], ["Si", 0.499, 0.0001, 0.9993], ["Si", 0.6662, 0.3331, 0.9982], ["Si", 0.8309, 0.6664, 0.0006], ["Si", 0.8336, 0.1654, 0.9989], ["C", 0.1668, 0.6667, 0.0145], ["C", 0.3329, 0.0007, 0.0133], ["C", 0.1649, 0.1629, 0.0121], ["C", 0.3315, 0.4978, 0.0146], ["C", 0.4988, 0.8329, 0.0138], ["C", 0.4981, 0.3326, 0.0126], ["C", 0.6633, 0.6651, 0.0141], ["C", 0.8318, 0.9975, 0.0135], ["C", 0.6669, 0.1666, 0.0132], ["C", 0.8335, 0.4996, 0.013], ["C", 0.9993, 0.8315, 0.014], ["C", 0.9991, 0.3321, 0.0141], ["Si", 0.1667, 0.6668, 0.0568], ["Si", 0.3335, 0.0007, 0.056], ["Si", 0.1665, 0.1655, 0.056], ["Si", 0.3331, 0.4994, 0.0569], ["Si", 0.4999, 0.8334, 0.0566], ["Si", 0.4993, 0.3328, 0.0558], ["Si", 0.6658, 0.6662, 0.0566], ["Si", 0.8329, 0.9992, 0.0563], ["Si", 0.6666, 0.1667, 0.056], ["Si", 0.8333, 0.4997, 0.0562], ["Si", 0.9999, 0.8332, 0.0565], ["Si", 0.9995, 0.333, 0.0566], ["C", 0.1667, 0.5, 0.0707], ["C", 0.3333, 0.8333, 0.0707], ["C", 0.1667, 1.0, 0.0707], ["C", 0.3333, 0.3333, 0.0707], ["C", 0.5, 0.6667, 0.0707], ["C", 0.5, 0.1667, 0.0707], ["C", 0.6667, 0.5, 0.0707], ["C", 0.8333, 0.8333, 0.0707], ["C", 0.6667, 1.0, 0.0707], ["C", 0.8333, 0.3333, 0.0707], ["C", 0.0, 0.6667, 0.0707], ["C", 0.0, 0.1667, 0.0707], ["Si", 0.1667, 0.5, 0.1134], ["Si", 0.3333, 0.8333, 0.1134], ["Si", 0.1667, 1.0, 0.1134], ["Si", 0.3333, 0.3333, 0.1134], ["Si", 0.5, 0.6667, 0.1134], ["Si", 0.5, 0.1667, 0.1134], ["Si", 0.6667, 0.5, 0.1134], ["Si", 0.8333, 0.8333, 0.1134], ["Si", 0.6667, 1.0, 0.1134], ["Si", 0.8333, 0.3333, 0.1134], ["Si", 0.0, 0.6667, 0.1134], ["Si", 0.0, 0.1667, 0.1134], ["C", 0.1667, 0.6667, 0.1276], ["C", 0.3333, 0.0, 0.1276], ["C", 0.1667, 0.1667, 0.1276], ["C", 0.3333, 0.5, 0.1276], ["C", 0.5, 0.8333, 0.1276], ["C", 0.5, 0.3333, 0.1276], ["C", 0.6667, 0.6667, 0.1276], ["C", 0.8333, 0.0, 0.1276], ["C", 0.6667, 0.1667, 0.1276], ["C", 0.8333, 0.5, 0.1276], ["C", 0.0, 0.8333, 0.1276], ["C", 0.0, 0.3333, 0.1276], ["Si", 0.1667, 0.6667, 0.1701], ["Si", 0.3333, 0.0, 0.1701], ["Si", 0.1667, 0.1667, 0.1701], ["Si", 0.3333, 0.5, 0.1701], ["Si", 0.5, 0.8333, 0.1701], ["Si", 0.5, 0.3333, 0.1701], ["Si", 0.6667, 0.6667, 0.1701], ["Si", 0.8333, 0.0, 0.1701], ["Si", 0.6667, 0.1667, 0.1701], ["Si", 0.8333, 0.5, 0.1701], ["Si", 0.0, 0.8333, 0.1701], ["Si", 0.0, 0.3333, 0.1701], ["C", 1.0, 0.5, 0.1841], ["C", 0.1667, 0.8333, 0.1841], ["C", 0.0, 0.0, 0.1841], ["C", 0.1667, 0.3333, 0.1841], ["C", 0.3333, 0.6667, 0.1841], ["C", 0.3333, 0.1667, 0.1841], ["C", 0.5, 0.5, 0.1841], ["C", 0.6667, 0.8333, 0.1841], ["C", 0.5, 1.0, 0.1841], ["C", 0.6667, 0.3333, 0.1841], ["C", 0.8333, 0.6667, 0.1841], ["C", 0.8333, 0.1667, 0.1841], ["Si", 1.0, 0.5, 0.2267], ["Si", 0.1667, 0.8333, 0.2267], ["Si", 0.0, 0.0, 0.2267], ["Si", 0.1667, 0.3333, 0.2267], ["Si", 0.3333, 0.6667, 0.2267], ["Si", 0.3333, 0.1667, 0.2267], ["Si", 0.5, 0.5, 0.2267], ["Si", 0.6667, 0.8333, 0.2267], ["Si", 0.5, 1.0, 0.2267], ["Si", 0.6667, 0.3333, 0.2267], ["Si", 0.8333, 0.6667, 0.2267], ["Si", 0.8333, 0.1667, 0.2267], ["C", 0.1667, 0.6667, 0.2409], ["C", 0.3333, 0.0, 0.2409], ["C", 0.1667, 0.1667, 0.2409], ["C", 0.3333, 0.5, 0.2409], ["C", 0.5, 0.8333, 0.2409], ["C", 0.5, 0.3333, 0.2409], ["C", 0.6667, 0.6667, 0.2409], ["C", 0.8333, 0.0, 0.2409], ["C", 0.6667, 0.1667, 0.2409], ["C", 0.8333, 0.5, 0.2409], ["C", 0.0, 0.8333, 0.2409], ["C", 0.0, 0.3333, 0.2409], ["H", 0.1667, 0.6667, 0.265], ["H", 0.3333, 0.0, 0.265], ["H", 0.1667, 0.1667, 0.265], ["H", 0.3333, 0.5, 0.265], ["H", 0.5, 0.8333, 0.265], ["H", 0.5, 0.3333, 0.265], ["H", 0.6667, 0.6667, 0.265], ["H", 0.8333, 0.0, 0.265], ["H", 0.6667, 0.1667, 0.265], ["H", 0.8333, 0.5, 0.265], ["H", 0.0, 0.8333, 0.265], ["H", 0.0, 0.3333, 0.265], ["Er", 0.4399, 0.5811, 0.7447], ["O", 0.0092, 0.0053, 0.6556], ["O", 0.7036, 0.4202, 0.779], ["O", 0.1671, 0.8561, 0.6556], ["O", 0.0715, 0.3845, 0.8225], ["Er", 0.8545, 0.5256, 0.6825], ["Ti", 0.1175, 0.961, 0.7955], ["O", 0.0256, 0.5048, 0.9633], ["O", 0.9054, 0.8309, 0.8568], ["O", 0.9315, 0.7708, 0.9084], ["O", 0.7057, 0.9101, 0.7624], ["O", 0.478, 0.4016, 0.7389], ["Ti", 0.155, 0.4815, 0.9418], ["O", 0.314, 0.5691, 0.9105], ["O", 0.9016, 0.6481, 0.7537], ["O", 0.3101, 0.5884, 0.8448], ["Ti", 0.0803, 0.4124, 0.7405], ["O", 0.0664, 0.1705, 0.8682], ["O", 0.6633, 0.4152, 0.8872], ["O", 0.0466, 0.5644, 0.7096], ["O", 0.7484, 0.6369, 0.7076], ["O", 0.0799, 0.5447, 0.7659], ["O", 0.6834, 0.3451, 0.6541], ["O", 0.5046, 0.8415, 0.9142], ["O", 0.3476, 0.1433, 0.7821], ["Er", 0.5344, 0.1833, 0.6862], ["O", 0.6997, 0.3673, 0.7146], ["O", 0.6266, 0.7802, 0.8567], ["O", 0.1656, 0.3354, 0.963], ["O", 0.416, 0.6262, 0.7903], ["O", 0.6659, 0.6502, 0.764], ["Er", 0.6749, 0.0561, 0.9299], ["Ti", 0.0996, 0.7093, 0.7391], ["Ti", 0.8212, 0.6245, 0.7967], ["O", 0.6546, 0.5694, 0.8228], ["Er", 0.8911, 0.3785, 0.7982], ["O", 0.6253, 0.1033, 0.7781], ["Ti", 0.604, 0.233, 0.8734], ["O", 0.6377, 0.6644, 0.9157], ["O", 0.6843, 0.269, 0.8293], ["Er", 0.5231, 0.3574, 0.9319], ["O", 0.5017, 0.0005, 0.6559], ["Er", 0.4452, 0.8266, 0.6899], ["O", 0.0643, 0.8468, 0.7133], ["O", 0.336, 0.1653, 0.9591], ["Er", 0.0667, 0.1514, 0.9267], ["O", 0.823, 0.6799, 0.964], ["O", 0.308, 0.3369, 0.8293], ["Er", 0.257, 0.2083, 0.743], ["Er", 0.8667, 0.8446, 0.7432], ["Er", 0.404, 0.9966, 0.7563], ["O", 0.4977, 0.9982, 0.9624], ["Er", 0.7162, 0.6403, 0.8712], ["O", 0.0453, 0.3475, 0.913], ["Ti", 0.1687, 0.9933, 0.6847], ["O", 0.2165, 0.383, 0.7628], ["O", 0.5799, 0.0368, 0.719], ["O", 0.8398, 0.1619, 0.9625], ["O", 0.3024, 0.795, 0.7294], ["Er", 0.1823, 0.4088, 0.8741], ["O", 0.1306, 0.1347, 0.7016], ["Ti", 0.6478, 0.6719, 0.676], ["Ti", 0.6788, 0.4894, 0.7412], ["Ti", 0.0813, 0.8684, 0.877], ["O", 0.4374, 0.1958, 0.8535], ["Ti", 0.2497, 0.1807, 0.863], ["O", 0.8488, 0.154, 0.6539], ["O", 0.3308, 0.6499, 0.964], ["O", 0.0074, 0.5001, 0.6526], ["O", 0.6696, 0.0853, 0.8697], ["O", 0.3411, 0.1543, 0.6566], ["Ti", 0.9637, 0.1333, 0.6834], ["O", 0.5527, 0.7163, 0.7055], ["O", 0.175, 0.0351, 0.8998], ["O", 0.2239, 0.8216, 0.8846], ["O", 0.1711, 0.833, 0.9631], ["O", 0.9833, 0.9787, 0.9615], ["O", 0.9076, 0.8278, 0.7957], ["O", 0.5248, 0.1491, 0.9103], ["Ti", 0.4873, 0.6831, 0.9345], ["O", 0.8434, 0.9891, 0.9131], ["Ti", 0.7357, 0.0734, 0.7454], ["O", 0.0673, 0.0415, 0.7653], ["Er", 0.3156, 0.9678, 0.9312], ["O", 0.161, 0.3439, 0.6538], ["O", 0.6622, 0.3379, 0.9619], ["Ti", 0.1492, 0.4808, 0.6781], ["O", 0.656, 0.826, 0.962], ["O", 0.3127, 0.6551, 0.6554], ["O", 0.7777, 0.0258, 0.8181], ["O", 0.9035, 0.2589, 0.7564], ["O", 0.3377, 0.0793, 0.7152], ["Er", 0.5131, 0.3227, 0.8109], ["Er", 0.4225, 0.7923, 0.8673], ["O", 0.1763, 0.8526, 0.7749], ["Ti", 0.2606, 0.4689, 0.8106], ["O", 0.009, 0.313, 0.701], ["Er", 0.635, 0.7735, 0.8059], ["O", 0.4781, 0.8968, 0.823], ["O", 0.5134, 0.5167, 0.6547], ["O", 0.9282, 0.5789, 0.8181], ["O", 0.3151, 0.3133, 0.8945], ["O", 0.6619, 0.826, 0.6535], ["O", 0.2607, 0.5213, 0.7119], ["Er", 0.8362, 0.9946, 0.8637], ["O", 0.1638, 0.9976, 0.8386], ["Ti", 0.8285, 0.8063, 0.9364], ["Ti", 0.6376, 0.0684, 0.8214], ["O", 0.816, 0.6684, 0.6527], ["O", 0.8443, 0.0227, 0.7134], ["O", 0.4884, 0.5052, 0.9619]]}, "definitions": "The barrier for holes is the channel's valence edge less the insulator's, and that for electrons is the insulator's conduction edge less the channel's. By our own rule, the glass's valence edge passes over one filled level for every 20 anions, which in oxides usually puts it 0.2 to 0.7 eV under the highest, and with nitrogen can put it further. Its conduction edge passes over up to as many empty levels that are spread over fewer than ten atoms.", "run_times": ["r²SCAN and HSE06 on the channel's crystal in our DFT code (8 atoms): 8 s on 16 vCPUs (Intel Xeon).", "melt, quench and vibrations of the glass with PET-MAD, 6 runs (99 atoms): 1,523 to 1,860 s each on 4 vCPUs (AMD EPYC).", "r²SCAN relaxation of the glass in our DFT code, 6 runs (99 atoms): 269 to 565 s each on 16 vCPUs (Intel Xeon).", "levels of the glass in our DFT code, once with HSE06 and twice with dielectric-dependent PBE0, 6 runs (99 atoms): 310 to 851 s each on 16 vCPUs (Intel Xeon).", "melt and quench of the insulator on the channel with PET-MAD, 10 runs (279 atoms): 729 to 2,580 s each on 16 vCPUs (AMD EPYC, Intel Xeon).", "r²SCAN relaxation of the stack in our DFT code, 10 runs (375 atoms): 301 to 792 s each on 16 vCPUs (Intel Xeon)."]}